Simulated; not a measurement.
{"formula": "La2IrAu", "space_group": "R-3m", "property": "relaxed structure and formation energy", "method": {"name": "r²SCAN", "program": "our DFT code", "known_error": "On alloys and other crystals with few anions or none in our tests, it missed measured formation enthalpies by 0.05 eV per atom and volumes by 1.5% on average. Its competing phases and elements may have used any of our builds. Put on one zero, their energies agreed within 0.13 meV per atom in nine of ten, but about one magnetic run in fifty ended in another state."}, "notes": ["A learned potential took the relaxation's first steps, and DFT finished it. No distortion of lower symmetry was looked for, except any that an order of spins or orbitals brings, so the crystal may be unstable against one.", "The values with spin–orbit coupling rest on a further run, with no atom moved. All the others leave it out. In our tests on six compounds, our DFT code and VASP differed by 0.01 eV per atom on average in the coupling's effect on the formation energy.", "The hull is built from a list of measured and predicted phases of these elements, in the same method. Most of those were relaxed by a learned potential and then loosely by DFT, which in a few left the potential's cell as it was.", "In our tests the cohesive energies of 22 transition metals missed by 0.4 eV per atom on average, and a compound carries its elements' errors in proportion.", "The states at the Fermi level are averaged over about 0.1 eV.", "The formation energy is relative to double hcp La, fcc Ir and fcc Au."], "caution": "Some of these results are doubtful; see the notes after them.", "structure": {"cell": {"a": 4.24, "c": 21.576}, "sites": [["La", "6c", 0, 0, 0.261], ["Ir", "3a", 0, 0, 0], ["Au", "3b", 0, 0, 0.5]], "relaxed_in": "r²SCAN", "before_relaxation": {"source": "a calculated one from the Alexandria database", "space_group": "R-3m", "cell": {"a": 4.244, "c": 21.756}, "sites": [["La", "6c", 0, 0, 0.2612], ["Ir", "3a", 0, 0, 0], ["Au", "3b", 0, 0, 0.5]]}}, "values": {"formation_energy_eV_per_atom": -0.857, "energy_above_hull_meV_per_atom": 39, "cohesive_energy_eV_per_atom": 5.46, "band_gap_eV": 0.0, "states_at_fermi_level_per_eV_per_atom": 0.41, "unenhanced_sommerfeld_coefficient_mJ_per_K2_per_mol_of_atoms": 0.96, "density_g_per_cm3": 9.89, "volume_Å3_per_atom": 27.99, "magnetic_order": "none", "formation_energy_with_spin_orbit_eV_per_atom": -0.823, "band_gap_with_spin_orbit_eV": 0.0, "states_at_fermi_level_with_spin_orbit_per_eV_per_atom": 0.38, "dimensions_of_bonding": 3, "is_polar": false, "nearest_neighbours_Å": {"La–Ir": 2.9, "La–Au": 3.18}, "neighbours": {"La": "3 Ir at 2.90 Å and 3 Au at 3.18 Å", "Ir": "6 La at 2.90 Å [octahedron, angles 86 to 94°]", "Au": "6 La at 3.18 Å [octahedron, angles 83 to 97°]"}, "shortest_distances_of_other_pairs_Å": {"La–La": 3.97}, "lowest_mixture_of_other_formulas": [{"formula": "LaAu", "space_group": "Cmcm", "share_of_atoms": 0.5, "formation_energy_eV_per_atom": -0.9, "structure_is_from": "the Materials Project"}, {"formula": "LaIr", "space_group": "P6_3/mmc", "share_of_atoms": 0.5, "formation_energy_eV_per_atom": -0.8, "structure_is_from": "Alexandria"}], "energy_above_that_mixture_meV_per_atom": -7}, "notes_on_the_results": {"notes": ["The crystal lies 39 meV per atom above another structure of this formula, one from our own calculations in space group C2/m. That structure has a formation energy of −0.896 eV per atom and 26.1 Å³ per atom, and is listed with 8 atoms in its primitive cell. On its own mesh of k-points, that structure's gap is zero in r²SCAN.", "No lower state came from starting with parallel or opposed spins."]}, "run_times": {"relaxation_and_ground_state": ["The learned potential PET-MAD, first guess at the structure, which DFT may not use (4 atoms): 13 s on 4 vCPUs (AMD EPYC).", "Our DFT code, r²SCAN single point, 9 runs: from 7 s (4 atoms, 338 k-points, light settings) to 21 s (8 atoms, 169 k-points, spin-polarised, light settings) on 4 vCPUs (AMD EPYC), summing to 1.7 min.", "Our DFT code, r²SCAN single point, 2 runs (8 atoms, 196 k-points, spin-polarised, light settings): 11 to 13 s each on 16 vCPUs (AMD EPYC).", "Our DFT code, r²SCAN relaxation (4 atoms, 392 k-points, 5 steps): 15 s on 4 vCPUs (AMD EPYC).", "Our DFT code, r²SCAN relaxation (4 atoms, 2,048 k-points, 4 steps): 14 s on 16 vCPUs (AMD EPYC).", "Our DFT code, r²SCAN single point with band energies (4 atoms, 500 k-points, bands at 213 k-points): 15 s on 4 vCPUs (AMD EPYC).", "Our DFT code, r²SCAN single point with density of states (4 atoms, 1,372 k-points): 19 s on 4 vCPUs (AMD EPYC).", "Our DFT code, r²SCAN+SOC single point with density of states (4 atoms, 1,372 k-points): 17 s on 16 vCPUs (AMD EPYC).", "Together these used 26 vCPU-minutes."]}}